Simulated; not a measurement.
{"formula": "Ag2AuAsS4", "space_group": "I-4", "property": "Raman spectrum", "method": {"name": "harmonic modes at Γ, from force constants, Born charges and Raman tensors by perturbation theory in r²SCAN, with Placzek's formula for a powder's areas at 532 nm and 300 K, off resonance", "program": "The DFT code, with our own scripts for the modes, their symmetries and their areas", "known_error": "In our tests on 40 insulators, half of 110 measured Raman lines were met within 1.4%, and nine in ten within 7%; none of those crystals had an imaginary mode at Γ."}, "notes": ["Strongest means of largest area. Widths aren't calculated, and a narrow line may stand taller.", "A mode whose frequency is imaginary or zero has no Raman strength.", "Only a few kinds of bond are examined in naming a mode's motion, so it may also stretch others.", "An imaginary frequency means that in r²SCAN the crystal would distort along that vibration.", "A negative frequency is an imaginary one.", "Stability away from Γ wasn't calculated.", "The values leave out spin–orbit coupling.", "The remaining notes are on the crystal's structure and ground state.", "The ground state's two gaps alone don't show whether spin–orbit coupling has inverted the bands.", "r²SCAN puts Cu's and Ag's filled d levels too high, so such a compound's gap is typically 0.6 to 1.1 eV too narrow, and can close."], "caution": "Some of these results are doubtful; see the notes after them.", "values": {"lines_allowed_by_symmetry": 15, "strongest_line_cm-1": null, "strongest_line_percent_of_area": null, "strongest_line_efficiency_1e-9_per_cm_per_sr": null, "total_efficiency_1e-9_per_cm_per_sr": null, "lines": [{"frequency_cm-1": -41, "symmetry": "E", "area_percent_of_strongest": null, "kinetic_energy_and_motion": "Au 54%, Ag 26%"}, {"frequency_cm-1": 21, "symmetry": "B", "area_percent_of_strongest": null, "kinetic_energy_and_motion": "Au 51%, Ag 41%"}, {"frequency_cm-1": 40, "symmetry": "E", "area_percent_of_strongest": null, "kinetic_energy_and_motion": "Ag 73%"}, {"frequency_cm-1": 58, "symmetry": "B", "area_percent_of_strongest": null, "kinetic_energy_and_motion": "Ag 84%"}, {"frequency_cm-1": 108, "symmetry": "E", "area_percent_of_strongest": null, "kinetic_energy_and_motion": "Ag 51%, S 24%, As 22%"}, {"frequency_cm-1": 114, "symmetry": "B", "area_percent_of_strongest": null, "kinetic_energy_and_motion": "Ag 32%, As 29%, S 27%"}, {"frequency_cm-1": 209, "symmetry": "E", "area_percent_of_strongest": null, "kinetic_energy_and_motion": "S 84%"}, {"frequency_cm-1": 216, "symmetry": "B", "area_percent_of_strongest": null, "kinetic_energy_and_motion": "S 82%"}, {"frequency_cm-1": 217, "symmetry": "E", "area_percent_of_strongest": null, "kinetic_energy_and_motion": "S 80%"}, {"frequency_cm-1": 227, "symmetry": "A", "area_percent_of_strongest": null, "kinetic_energy_and_motion": "S 100%"}, {"frequency_cm-1": 251, "symmetry": "A", "area_percent_of_strongest": null, "kinetic_energy_and_motion": "S 100%"}, {"frequency_cm-1": 269, "symmetry": "B", "area_percent_of_strongest": null, "kinetic_energy_and_motion": "S 94%"}, {"frequency_cm-1": 324, "symmetry": "A", "area_percent_of_strongest": null, "kinetic_energy_and_motion": "S 100%; stretches As–S"}, {"frequency_cm-1": 338, "symmetry": "E", "area_percent_of_strongest": null, "kinetic_energy_and_motion": "S 67%, As 33%; stretches As–S"}, {"frequency_cm-1": 342, "symmetry": "B", "area_percent_of_strongest": null, "kinetic_energy_and_motion": "S 64%, As 36%; stretches As–S"}], "optical_modes_by_where_symmetry_allows_them": {"Raman": "3A", "Raman and infrared": "6B + 6E"}, "mean_electronic_permittivity": null}, "structure": {"cell": {"a": 5.722, "c": 11.01}, "sites": [["Ag", "2a", 0, 0, 0], ["Ag", "2c", 0, 0.5, 0.25], ["Au", "2b", 0, 0, 0.5], ["As", "2d", 0, 0.5, 0.75], ["S", "8g", 0.2195, 0.2724, 0.6335]], "relaxed_in": "r²SCAN", "starting_structure": "a calculated one from the Alexandria database"}, "ground_state": {"method": "r²SCAN", "program": "dft", "energy_above_hull_meV_per_atom": 93, "magnetic_order": "none"}, "notes_on_the_results": {"notes": ["In r²SCAN the crystal has almost no gap, so any laser would be in resonance.", "In r²SCAN the least direct gap is only 0.26 eV, under our limit of 0.3 eV, below which the response to a field may not be converged.", "In r²SCAN the least direct gap is only 0.26 eV, under our limit of 0.7 eV, below which a response of third order depends strongly on the gap, and may not be converged. So the lines' areas, the permittivity and any longitudinal frequency are unsettled, and nothing that rests on them counts as a value.", "Its lines under 50 cm⁻¹ aren't counted among the strongest, in the shares or in the efficiencies. They lie close to the laser's own line, and their areas go nearly as the inverse square of an unsure frequency. As calculated, and in percent of the strongest line above 50 cm⁻¹, those areas are 12 at 21 and 7 at 40 cm⁻¹.", "By the unsettled areas, the line of largest area above 50 cm⁻¹, at 324 cm⁻¹ and of symmetry A, has an efficiency of 521661 × 10⁻⁹ per cm and steradian, and 77% of the area of all the transverse lines above 50 cm⁻¹. Together, they have 676389 × 10⁻⁹ per cm and steradian.", "In the vibration at 324 cm⁻¹, with the largest move of an atom taken as 0.1 Å, the first-order changes of length include +0.10 Å for As–S (2.22 Å long), −0.05 Å for Au–S (2.48 Å long) and −0.04 Å for Ag–S (2.54 to 2.58 Å long).", "With a least direct gap of only 0.26 eV in r²SCAN, the Raman strengths are rough, and in our test a gap of 1.2 eV gave ZnO the wrong strongest line. They grow fast as a gap narrows, so any error in the gap shows in them, and a laser of 2.33 eV that is near the real gap, or above it, gives other strengths, by resonance.", "Polar modes are given at their transverse frequencies, with only the Raman area that is scattered within about 15 cm⁻¹ of those. Their longitudinal and oblique waves scatter at other frequencies, up to 360 cm⁻¹, and are left out of the lines, the total and the shares."]}, "run_times": {"this_property": ["r²SCAN DFPT Γ-point phonons with their ground state (8 atoms, 200 k-points): 66 s on 16 vCPUs (Intel Xeon).", "r²SCAN DFPT Γ-point phonons, permittivity and Born charges with their ground state (8 atoms, 200 k-points, further k-points of its own for the field's response): 2.1 min on 16 vCPUs (Intel Xeon).", "r²SCAN DFPT Raman tensors and χ⁽²⁾ with their ground state (8 atoms, 4×4×4 k-mesh, 8×8×8 k-mesh for the density and further k-points of its own for the field's response): 33 min on 16 vCPUs (Intel Xeon).", "Together these used 9.7 vCPU-hours."]}}